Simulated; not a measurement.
{"formula": "LaNb7O19", "space_group": "P321", "property": "surface energy and band edges", "of": {"face": "(1 0 -1 1)", "terminations": ["half a plane of O, with O at 0.11 Å, La2NbO at 0.27 Å, O at 0.44 Å, 2 O at 0.57 Å and O at 0.90 Å beneath it as cut", "half a plane of O, with O at 0.30 Å, NbO2 at 0.42 Å, Nb at 0.57 Å, NbO at 0.67 Å, O at 0.80 Å, 2 O at 0.98 Å, O at 1.15 Å, Nb2O3 at 1.46 Å and O at 1.97 Å beneath it as cut"]}, "method": {"name": "r²SCAN on a slab, with HSE06 for the band edges that are marked so", "program": "dft", "known_error": "We haven't tested such a face's values against measurement."}, "notes": ["The cut leaves half of one plane on each side, and a face that ends in a whole plane can have very different values.", "The cut breaks 13.1 Nb–O (1.95 to 2.51 Å) and 5.4 La–O (2.45 to 2.65 Å) bonds per nm², for the two new faces together.", "The slab's two sides differ, so its energy and stress are their means, and any pair of numbers is in the order of the terminations.", "The slab is bare and stoichiometric. A learned potential (PET-OMat) chose its cut and starting positions, from which r²SCAN relaxed it, with its middle held. A reconstruction may have been missed.", "The remaining notes are on the crystal's structure and ground state.", "The gap in r²SCAN is typically 20 to 30% too narrow, by our tests."], "caution": "Some of these results are doubtful; see the notes after them.", "values": {"mean_surface_energy_J_per_m2": 1.03, "ionisation_energy_eV": null, "electron_affinity_eV": null, "mean_tensile_surface_stress_averaged_over_directions_N_per_m": 0.7, "outer_atoms_move_out_from_slab_middle_A": [{"O": 0.28}, {"O": 0.75}]}, "structure": {"cell": {"a": 6.255, "c": 20.11}, "sites": [["La", "2d", "1/3", "2/3", 0.1537], ["Nb", "2d", "1/3", "2/3", 0.8414], ["Nb", "3e", 0.6448, 0, 0], ["Nb", "3f", 0.359, 0, 0.5], ["Nb", "6g", 0.0004, 0.359, 0.3124], ["O", "2d", "1/3", "2/3", 0.0226], ["O", "2d", "1/3", "2/3", 0.2854], ["O", "2d", "1/3", "2/3", 0.511], ["O", "2d", "1/3", "2/3", 0.6821], ["O", "3e", 0.2429, 0, 0], ["O", "3f", 0.757, 0, 0.5], ["O", "6g", -0.0002, 0.7546, 0.6927], ["O", "6g", 0.0347, 0.4133, 0.4032], ["O", "6g", 0.0537, 0.4287, 0.7907], ["O", "6g", 0.0575, 0.6206, 0.9058]], "relaxed_in": "r²SCAN", "starting_structure": "a measured one from the Crystallography Open Database", "slab": {"atoms": 162, "thickness_A": 15.7, "surface_cell": {"a": 6.25, "b": 21.06, "gamma": 81.5}}}, "ground_state": {"method": "r²SCAN", "program": "dft", "energy_above_hull_meV_per_atom": 0, "magnetic_order": "none"}, "notes_on_the_results": {"notes": ["Once relaxed, the slab seems to have an electric field inside, which tilts its levels from one face to the other. So its levels are unreliable, and aren't given as values.", "Relaxing forms new Nb–O bonds of 1.70 Å in place of severed ones.", "It moves O atoms by up to 2.8 Å, so the values are of a face that has rearranged, and may no longer end as it was cut."]}, "run_times": {"this_property": ["The learned potential PET-OMat, first guess at the structure, which DFT may not use (54 atoms): 17 s on 4 vCPUs (AMD EPYC).", "The learned potential PET-OMat, screening and relaxations of candidate slabs, 4 runs: from 5.2 min (at most 128 atoms, 1 face) to 16 min (at most 200 atoms, 4 faces) on 16 vCPUs (AMD EPYC), summing to 37 min.", "r²SCAN single point, 18 runs: from 26 s (108 atoms, 2 k-points, cell with vacuum) to 11 min (162 atoms, 27 k-points, cell with vacuum) on 16 vCPUs (AMD EPYC), summing to 58 min.", "r²SCAN single point, 3 runs (54 atoms, 20 k-points): 61 to 86 s each on 4 vCPUs (AMD EPYC), summing to 3.9 min.", "r²SCAN relaxation in a fixed cell, 6 runs (3 k-points, cell with vacuum): from 81 s (108 atoms, 9 steps) to 4.8 min (162 atoms, 11 steps) on 16 vCPUs (AMD EPYC), summing to 15 min.", "r²SCAN single point with band energies, 4 runs: from 19 s (54 atoms, 36 k-points, bands at 1 k-point) to 3.5 min (162 atoms, 4 k-points, bands at 11 k-points, cell with vacuum) on 16 vCPUs (AMD EPYC), summing to 10 min.", "r²SCAN single point with band energies (54 atoms, 16 k-points, bands at 1 k-point): 26 s on 4 vCPUs (AMD EPYC).", "HSE06 single point with band energies (54 atoms, 36 k-points, bands at 1 k-point): 2.2 min on 32 vCPUs (AMD EPYC).", "HSE06 single point, 2 runs (108 atoms, 2 k-points, cell with vacuum): 59 to 63 min each on 16 vCPUs (AMD EPYC).", "HSE06 single point (108 atoms, 2 k-points, cell with vacuum): 33 min on 32 vCPUs (AMD EPYC).", "Together these used 84 vCPU-hours.", "These runs were for 5 cuts of its faces together."]}}